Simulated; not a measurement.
{"material": "amorphous Si₉₄Ca₆ oxide", "family": "silicate glasses and oxynitrides", "design": {"base": "Si", "second": "Ca", "second_percent": 6, "third": null, "third_percent": 0, "fourth": null, "fourth_percent": 0, "nitrogen": 0}, "nominal_atomic_percent": {"Ca": 2.04, "O": 65.99, "Si": 31.97}, "method": "One cell of this glass, which learned potentials quenched from the melt and DFT then relaxed. One cell's values scatter about the glass's. Springs kept the hot anions from pairing. So fast a quench leaves more disorder than a real glass has, and the composition may really crystallise or unmix. VASP then calculated the cells in r²SCAN+rVV10 at one k-point, without spin. A cell counts as relaxed if no force is over 0.15 eV/Å. A learned potential proposes how the ions follow a strain or a field, and directions in which it slides are pinned. That can leave one cell's modulus a fifth too high. The moduli are Voigt's averages, an upper bound. Neighbours are counted within 1.32 times the cation's usual distance to its three nearest anions, and their means are over the cations. The mean bond length averages each kind of bond's median. The formation energy is from the elements' crystals and molecules, whose runs had their own cutoff and k-meshes, with no correction. The electrons' responses are plain r²SCAN's. The spectrum is of independent electrons on a finer mesh, with the empty bands raised by HSE06's shift. Tauc's line is fitted where α is 30,000 to 200,000 per cm, and no gap is given where it ends well below the cells' lowest transitions. The index is at 633 nm, from ε∞ in a finite field, with that spectrum's dispersion.", "check_against_measurements": {"summary": "Against measurements on dense films and bulk glasses of oxides and oxynitrides, this method's mean error, and its root-mean-square error in a change, were: density 1% low and 5% (45 cases); Young's modulus 18% low and 21% (29 cases); index 1% high and 3% (34 cases); dielectric constant κ 3% low and 37% (76 cases); Tauc gap 13% low and 23% (31 cases, and 1 with no value). Over amorphous materials of all sorts, they were 1% high and 2% for 50 bond lengths, and 1% high and 13% for 53 coordination numbers. No formation energy or thermal conductivity was compared.", "properties": {"density": {"bar": "met", "least_change_taken_as_resolved": "12%"}, "Young's modulus": {"bar": "missed, with an error in a change of 21% (23% among films), against a bar of 11% and 64% for predicting no change", "least_change_taken_as_resolved": "26%"}, "refractive index": {"bar": "missed, with an error in a change of 4.1% among films, against a bar of 3.5% and 19% for predicting no change", "least_change_taken_as_resolved": "7%"}, "dielectric constant κ": {"bar": "missed, with an error in a change of 37% (45% among films), against a bar of 15% and 90% for predicting no change", "least_change_taken_as_resolved": "57%"}, "Tauc gap": {"bar": "missed, with an error in a change of 23%, against a bar of 9% and 39% for predicting no change", "least_change_taken_as_resolved": "26%"}, "mean bond length": {"bar": "missed, with an error in a change of 2.7% among films, against a bar of 2% and 22% for predicting no change", "least_change_taken_as_resolved": "4%"}, "mean coordination number": {"bar": "missed, with an error in a change of 13% (15% among films), against a bar of 10% and 69% for predicting no change", "least_change_taken_as_resolved": "17%"}}}, "atoms_in_the_cell": {"Ca": 2, "O": 66, "Si": 32}, "density_g_per_cm3": 2.305, "youngs_modulus_gpa": 60.92, "mean_coordination": 4.059, "mean_bond_length_angstrom": 1.677, "formation_energy_ev_per_atom": -2.975, "static_dielectric_constant": 4.313, "refractive_index": 1.487, "tauc_gap_ev": 7.241, "bulk_modulus_gpa": 42.214, "shear_modulus_gpa": 24.184, "electronic_dielectric_constant": 2.188, "hse06_gap_between_levels_at_gamma_ev": 5.967, "failures": [], "structure_from_the_learned_potential": {"cubic_cell_side_angstrom": 11.376, "positions_angstrom": {"Ca": [[2.928, 3.724, 6.642], [0.935, 7.508, 2.88]], "O": [[6.925, 4.083, 1.021], [0.579, 4.686, 9.6], [5.87, 4.26, 4.373], [3.226, 5.228, 5.134], [3.105, 0.556, 5.591], [1.862, 5.598, 1.567], [4.044, 7.485, 6.361], [10.902, 7.278, 6.849], [1.09, 9.579, 2.354], [4.93, 11.116, 11.371], [7.303, 11.05, 5.396], [7.138, 9.738, 0.596], [3.702, 4.507, 0.001], [2.295, 6.488, 10.403], [2.142, 3.073, 2.147], [1.983, 2.688, 10.569], [7.632, 8.171, 9.905], [1.772, 7.438, 5.358], [3.908, 7.377, 3.652], [0.119, 3.802, 0.735], [5.681, 7.185, 8.409], [0.749, 0.295, 6.764], [4.606, 2.286, 10.159], [0.521, 4.528, 3.488], [10.678, 9.636, 5.773], [8.316, 6.207, 0.709], [8.758, 1.863, 5.78], [10.447, 7.284, 4.307], [3.086, 4.407, 8.913], [10.406, 3.947, 5.601], [1.748, 6.367, 7.808], [8.408, 3.261, 10.392], [8.531, 8.012, 5.445], [5.969, 6.448, 2.05], [11.064, 0.467, 1.888], [7.688, 10.429, 7.897], [6.115, 8.977, 6.479], [9.475, 3.479, 7.935], [1.241, 9.092, 7.441], [10.806, 2.369, 9.967], [3.722, 7.101, 1.038], [5.044, 9.055, 1.88], [8.806, 1.204, 8.718], [6.75, 1.593, 0.167], [8.553, 7.9, 2.62], [7.787, 4.245, 6.176], [4.058, 2.344, 3.685], [6.293, 6.356, 5.963], [10.373, 10.441, 8.212], [8.052, 5.767, 4.087], [8.857, 10.541, 10.251], [5.178, 8.638, 10.599], [4.961, 2.412, 6.031], [9.529, 8.52, 0.309], [2.426, 0.531, 2.281], [4.378, 1.943, 1.26], [8.843, 0.513, 3.44], [10.534, 2.421, 3.476], [10.752, 6.6, 1.688], [1.205, 2.499, 5.265], [0.836, 0.108, 4.213], [3.257, 1.843, 7.827], [6.679, 1.824, 4.06], [6.09, 6.143, 10.793], [8.956, 2.193, 1.391], [5.286, 0.015, 7.107]], "Si": [[6.583, 10.485, 6.725], [0.106, 10.233, 7.075], [6.145, 7.518, 9.915], [1.885, 5.542, 9.176], [8.296, 9.23, 10.964], [1.141, 7.559, 6.881], [8.797, 7.191, 4.015], [5.531, 9.672, 0.438], [6.805, 5.703, 0.828], [2.946, 5.89, 0.389], [1.072, 4.242, 1.978], [9.361, 2.594, 9.275], [5.399, 2.712, 4.487], [5.17, 1.346, 0.016], [7.917, 0.975, 4.678], [1.011, 11.113, 2.618], [3.227, 1.92, 2.358], [4.15, 1.124, 6.757], [7.781, 2.808, 0.448], [0.508, 3.369, 10.59], [4.72, 7.499, 2.234], [1.517, 0.848, 5.445], [9.101, 3.347, 6.373], [11.369, 3.335, 4.466], [8.945, 10.99, 8.727], [10.14, 8.124, 5.697], [6.97, 5.161, 5.14], [9.394, 7.259, 1.319], [3.412, 3.369, 10.206], [3.314, 6.787, 5.088], [5.582, 7.513, 6.831], [9.847, 1.358, 2.472]]}}, "structure_relaxed_by_dft": {"cubic_cell_side_angstrom": 11.359, "positions_angstrom": {"Ca": [[2.921, 3.728, 6.629], [0.946, 7.477, 2.887]], "O": [[6.915, 4.074, 1.057], [0.583, 4.679, 9.593], [5.85, 4.264, 4.345], [3.187, 5.218, 5.106], [3.099, 0.558, 5.581], [1.869, 5.577, 1.559], [4.024, 7.451, 6.374], [10.87, 7.289, 6.849], [1.083, 9.544, 2.373], [4.941, 11.095, 11.343], [7.293, 11.032, 5.391], [7.134, 9.68, 0.602], [3.707, 4.491, 11.352], [2.307, 6.486, 10.39], [2.115, 3.051, 2.17], [1.987, 2.676, 10.546], [7.63, 8.141, 9.881], [1.758, 7.438, 5.353], [3.912, 7.379, 3.666], [0.114, 3.783, 0.736], [5.679, 7.139, 8.396], [0.737, 0.323, 6.753], [4.621, 2.283, 10.118], [0.514, 4.545, 3.486], [10.651, 9.644, 5.765], [8.314, 6.19, 0.713], [8.76, 1.852, 5.777], [10.437, 7.285, 4.304], [3.083, 4.408, 8.89], [10.384, 3.951, 5.594], [1.733, 6.373, 7.8], [8.392, 3.276, 10.391], [8.505, 8.015, 5.423], [5.978, 6.451, 2.068], [11.06, 0.466, 1.875], [7.667, 10.408, 7.891], [6.088, 8.96, 6.473], [9.45, 3.481, 7.928], [1.235, 9.102, 7.43], [10.787, 2.361, 9.944], [3.734, 7.078, 1.048], [5.024, 9.051, 1.88], [8.759, 1.212, 8.724], [6.742, 1.595, 0.183], [8.562, 7.899, 2.601], [7.762, 4.229, 6.149], [4.067, 2.322, 3.659], [6.282, 6.354, 5.931], [10.347, 10.448, 8.204], [8.05, 5.757, 4.064], [8.834, 10.523, 10.244], [5.174, 8.611, 10.579], [4.953, 2.413, 6.016], [9.541, 8.489, 0.29], [2.429, 0.509, 2.277], [4.337, 1.943, 1.219], [8.847, 0.505, 3.44], [10.531, 2.422, 3.468], [10.754, 6.566, 1.689], [1.21, 2.511, 5.251], [0.829, 0.12, 4.202], [3.247, 1.854, 7.818], [6.688, 1.835, 4.056], [6.083, 6.12, 10.792], [8.955, 2.195, 1.398], [5.275, 0.02, 7.1]], "Si": [[6.566, 10.466, 6.716], [0.098, 10.244, 7.069], [6.142, 7.487, 9.899], [1.883, 5.543, 9.164], [8.296, 9.196, 10.943], [1.129, 7.566, 6.877], [8.788, 7.187, 3.999], [5.525, 9.648, 0.435], [6.802, 5.692, 0.846], [2.956, 5.876, 0.389], [1.063, 4.236, 1.979], [9.334, 2.598, 9.27], [5.394, 2.711, 4.471], [5.167, 1.344, 0.001], [7.915, 0.969, 4.675], [1.01, 11.085, 2.613], [3.214, 1.906, 2.346], [4.141, 1.127, 6.748], [7.774, 2.809, 0.466], [0.508, 3.355, 10.575], [4.719, 7.493, 2.247], [1.513, 0.859, 5.431], [9.083, 3.343, 6.365], [11.354, 3.347, 4.459], [8.916, 10.982, 8.723], [10.112, 8.131, 5.69], [6.958, 5.156, 5.112], [9.402, 7.237, 1.309], [3.416, 3.357, 10.173], [3.295, 6.778, 5.086], [5.569, 7.492, 6.824], [9.847, 1.353, 2.47]]}}, "run_times": ["melt and quench on the learned potential PET-MAD-S 1.6 (with VASP's single points, to correct its pressure), 6 runs (100 atoms): 4,207 to 7,826 s each on 4 vCPUs (AMD EPYC).", "r²SCAN+rVV10 relaxation in VASP, 6 runs (100 atoms): 208 to 312 s each on 16 vCPUs (AMD EPYC, Intel Xeon).", "r²SCAN response to a field in VASP, 4 runs (100 atoms): 765 to 1,646 s each on 16 vCPUs (AMD EPYC, Intel Xeon).", "r²SCAN+rVV10 force constants in VASP, 4 runs (100 atoms): 457 to 824 s each on 16 vCPUs (AMD EPYC, Intel Xeon).", "r²SCAN+rVV10 elastic constants in VASP, 6 runs (100 atoms): 604 to 782 s each on 16 vCPUs (AMD EPYC, Intel Xeon).", "HSE06 levels in VASP, 4 runs (100 atoms): 126 to 223 s each on 16 vCPUs (AMD EPYC).", "r²SCAN optical spectrum in VASP, 4 runs (100 atoms): 366 to 853 s each on 16 vCPUs (AMD EPYC, Intel Xeon).", "r²SCAN response to a field in VASP (again, by damped steps, as the Born charges had missed their sum rule), 2 runs (100 atoms): 2,355 to 2,862 s each on 16 vCPUs (AMD EPYC)."]}